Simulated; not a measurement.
{"formula": "VOF2", "space_group": "P2", "property": "band gap", "method": {"name": "HSE06, without phonons or spin–orbit coupling", "program": "dft", "known_error": "In our tests on seven magnetic oxides of Ti or V, HSE06's gap was 0.9 to 2.2 eV wider than the measured one."}, "notes": ["Whether the gap is direct is judged in the zone of the magnetic cell, which is twice as large as the crystal's primitive cell and folds its bands.", "Excitations within a partly filled d shell can absorb light far below this gap.", "The remaining notes are on the crystal's structure and ground state.", "r²SCAN+U can choose the wrong magnetic order, or give one to a crystal that really has none.", "A U can give moments to a compound with one d electron that really has none, as it does the metal SrVO₃, and VO₂, whose ions really pair."], "caution": "The crystal's structure or ground state is in some doubt; see the notes after the results.", "values": {"band_gap_eV": 3.75, "gap_type": "indirect", "least_direct_gap_eV": 3.78, "sizes_of_the_largest_moments_within_atomic_spheres_μB": {"V": 0.74, "O": 0.12}}, "structure": {"cell": {"a": 5.338, "b": 5.119, "c": 7.367, "beta": 92.47}, "sites": [["V", "2e", 0.0354, 0, 0.2434], ["V", "2e", 0.4544, 0.5097, 0.743], ["O", "2e", 0.2103, 0.3309, 0.7052], ["O", "2e", 0.218, 0.7592, 0.2028], ["F", "1a", 0, 0.144, 0], ["F", "1b", 0, 0.9374, 0.5], ["F", "1c", 0.5, 0.4352, 0], ["F", "1d", 0.5, 0.6442, 0.5], ["F", "2e", 0.2867, 0.8329, 0.8031], ["F", "2e", 0.2903, 0.256, 0.3081]], "relaxed_in": "r²SCAN+U (U = 1 eV on V)", "starting_structure": "a calculated one from the Materials Project"}, "ground_state": {"method": "r²SCAN+U", "program": "dft", "energy_above_hull_meV_per_atom": 30, "band_gap_eV": 2.01, "magnetic_order": "antiferromagnetic"}, "notes_on_the_results": {"notes": ["The remaining notes are on the crystal's structure and ground state.", "The crystal lies 30 meV per atom above another structure of this formula, one from our own calculations in space group Cc."]}, "run_times": {"this_property": ["HSE06 single point (32 atoms, 16 k-points, spin-polarised): 38 s on 16 vCPUs (AMD EPYC)."]}}